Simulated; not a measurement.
{"formula": "RbAg2SbS4", "space_group": "P3_221", "property": "relaxed structure and formation energy", "method": {"name": "r²SCAN+rVV10", "program": "dft", "known_error": "On compounds with a large volume per atom in our tests, it missed measured formation enthalpies by 0.06 eV per atom and volumes by 1.7% on average. Its competing phases and elements may have used any of our builds. Put on one zero, their energies agreed within 0.13 meV per atom in nine of ten, but about one magnetic run in fifty ended in another state."}, "notes": ["The values with spin–orbit coupling rest on a further run, with no atom moved. All the others leave it out.", "The hull is built from a list of measured and predicted phases of these elements, in the same method. Most of those were relaxed by a learned potential and then loosely by DFT, which in a few left the potential's cell as it was.", "In our tests the cohesive energies of 22 transition metals missed by 0.4 eV per atom on average, and a compound carries its elements' errors in proportion.", "A label such as S1 counts that element's sites, in the structure's order.", "The formation energy is relative to bcc Rb, fcc Ag, rhombohedral Sb and orthorhombic S₈.", "Our list of phases has no other structure of this formula, so none was compared.", "r²SCAN+rVV10 puts Cu's and Ag's filled d levels too high, so such a compound's gap is typically 0.6 to 1.1 eV too narrow, and can close."], "structure": {"cell": {"a": 6.617, "c": 16.616}, "sites": [["Rb", "3a", 0.4462, 0, "2/3"], ["Ag", "6c", 0.0952, 0.3912, 0.5719], ["Sb", "3b", 0.2795, 0, "1/6"], ["S", "6c", 0.0189, 0.4969, 0.948], ["S", "6c", 0.0948, 0.7605, 0.5071]], "relaxed_in": "r²SCAN+rVV10", "before_relaxation": {"source": "a measured one from the Crystallography Open Database", "space_group": "P3_221", "cell": {"a": 6.63, "c": 16.7}, "sites": [["Rb", "3a", 0.443, 0, "2/3"], ["Ag", "6c", 0.0979, 0.3807, 0.5705], ["Sb", "3b", 0.2782, 0, "1/6"], ["S", "6c", 0.0198, 0.4934, 0.9467], ["S", "6c", 0.0924, 0.7598, 0.5079]]}}, "values": {"formation_energy_eV_per_atom": -0.485, "energy_above_hull_meV_per_atom": 6, "cohesive_energy_eV_per_atom": 3.27, "band_gap_eV": 1.03, "gap_is_direct": false, "least_direct_gap_eV": 1.15, "density_g_per_cm3": 4.36, "volume_Å3_per_atom": 26.25, "magnetic_order": "none", "formation_energy_with_spin_orbit_eV_per_atom": -0.481, "band_gap_with_spin_orbit_eV": 1.02, "least_direct_gap_with_spin_orbit_eV": 1.14, "dimensions_of_bonding": 3, "is_polar": false, "nearest_neighbours_Å": {"Sb–S": 2.35, "Ag–S": 2.48, "Rb–S": 3.36}, "neighbours": {"Rb": "8 S at 3.36 to 3.48 Å", "Ag": "4 S at 2.48 to 2.70 Å [AgS₄, with angles of 92 to 144°]", "Sb": "4 S (2 at 2.35 and 2 at 2.36 Å) [SbS₄ tetrahedron]", "S1": "1 Sb at 2.35 Å, 2 Ag at 2.49 and 2.70 Å and 2 Rb at 3.39 and 3.48 Å", "S2": "1 Sb at 2.36 Å, 2 Ag at 2.48 and 2.67 Å and 2 Rb at 3.36 and 3.43 Å"}, "shortest_distances_of_other_pairs_Å": {"Ag–Sb": 3.78, "Rb–Ag": 3.84}, "lowest_mixture_of_other_formulas": [{"formula": "Rb2AgSbS4", "space_group": "P2_1/c", "share_of_atoms": 0.4, "formation_energy_eV_per_atom": -0.79, "structure_is_from": "the Materials Project"}, {"formula": "Ag3SbS3", "space_group": "P2_1/c", "share_of_atoms": 0.263, "formation_energy_eV_per_atom": -0.21, "structure_is_from": "the Materials Project"}, {"formula": "Rb2Ag3Sb3S7", "space_group": "Cmc2_1", "share_of_atoms": 0.188, "formation_energy_eV_per_atom": -0.565, "structure_is_from": "OQMD"}, {"formula": "AgS2", "space_group": "Pa-3", "share_of_atoms": 0.15, "formation_energy_eV_per_atom": -0.093, "structure_is_by_analogy": true}], "energy_above_that_mixture_meV_per_atom": 6}, "measured": ["Measured at an unlisted temperature: a = 6.630 Å and c = 16.700 Å (Schimek et al., Journal of Solid State Chemistry, 1996; COD 1509707). The relaxed volume is 0.9% smaller. In the measured cell, the relaxed fractional coordinates put every atom within 0.09 Å of its measured place.", "Measured: volume 26.49 Å³/atom (diffraction)."], "notes_on_the_results": {"notes": ["DFT reaches this structure both by itself and after a learned potential has taken the relaxation's first steps. No distortion of lower symmetry was looked for, except any that an order of spins or orbitals brings, so the crystal may be unstable against one.", "Through its 4 S, Ag shares corners with 4 Ag (Ag–S–Ag 132°) and 4 Sb. Through its 4 S, Sb shares corners with 8 Ag. That count leaves out Rb.", "No moments survive from a start with parallel spins.", "The band gap is indirect, from A to Γ. At their nearest, the two edges' k-points lie 0.19 Å⁻¹ apart. The least direct gap lies at a point near k = (0, 0, 0.09). Here k is in the reciprocal axes of the conventional cell."]}, "run_times": {"relaxation_and_ground_state": ["r²SCAN+rVV10 single point, 3 runs (24 atoms): from 11 s (36 k-points, spin-polarised) to 19 s (72 k-points) on 16 vCPUs (AMD EPYC), summing to 42 s.", "r²SCAN+rVV10 single point (24 atoms, 9 k-points): 10 s on 4 vCPUs (Intel Xeon).", "r²SCAN+rVV10 relaxation, 2 runs (24 atoms): 7 s (9 k-points, 4 steps) and 23 s (36 k-points, 6 steps) on 16 vCPUs.", "r²SCAN+rVV10 single point with band energies, 5 runs (24 atoms, 36 k-points): from 8 s (bands at 4 k-points) to 30 s (bands at 33 k-points) on 16 vCPUs (AMD EPYC), summing to 89 s.", "r²SCAN+rVV10+SOC single point with band energies (24 atoms, 9 k-points, bands at 10 k-points): 21 s on 16 vCPUs (AMD EPYC).", "Together these used 49 vCPU-minutes."]}}